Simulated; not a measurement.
{"formula": "CdZnSn2Sb4", "space_group": "I-4", "property": "lattice thermal conductivity", "of": {"temperature_K": 300}, "method": {"name": "the phonons' Boltzmann equation with three-phonon, four-phonon and isotope scattering but none by electrons, and wave-like tunnelling between branches, on forces from r²SCAN+rVV10", "program": "The DFT code, phono3py 4.13 and FourPhonon 1.3, with our own scripts for the force constants", "known_error": "In our test of r²SCAN near 300 K on 44 crystals that are bonded in three dimensions, it lay typically 13% above single crystals' measured values and 50% above polycrystals', and one in ten was off by a factor of 2. None of those was a metal or a magnet, or held hydrogen."}, "notes": ["Cd and Zn are ordered here on sites with like surroundings, over which a real sample may mix them at random. The conductivity is the ordered model's. Scattering by disorder is left out, so the disordered alloy's may be several times lower, above all where it mixes unlike masses.", "The conductivity is a mean over directions, for the perfect lattice as it is at 0 K, whether or not that survives to this temperature.", "The force constants were fitted to the forces in 178 randomly displaced supercells, without the long-range forces of Born charges, which need a gap.", "The strongest bonds set the cubic forces' share, which says little of a loosely held atom.", "The carriers' medians are weighted by the heat that each mode carries, and that of the free path needn't be the product of the other two. These medians follow whichever modes still carry the heat, so more scattering can raise them.", "Branches are counted from the lowest at each wavevector.", "The phonons' mesh has 1,210 wavevectors, and a listed mode's share of the heat is that of all its equivalent wavevectors together. The modes nearest Γ also stand for the longer waves that the mesh misses, so their shares, and those of the lowest frequencies, depend on the mesh. The four-phonon rates are sampled at random, so the lifetime and share of a mode that is scattered mostly that way can be far off.", "Tunnelling between branches is in the conductivity, and is left out of the shares of the heat and of the medians.", "The grains' walls are taken to scatter every phonon. The values by axis within one grain have the bulk crystal's tunnelling.", "An element's sites are numbered in the order in which the structure lists them.", "The heat capacity and the diffusivity too are the vibrations' alone.", "The supercells' electrons are smeared by 0.2 eV, which weakens any anomaly that comes from the Fermi surface.", "Wavevectors q are in the reciprocal axes of the conventional cell.", "The values leave out spin–orbit coupling."], "caution": "The crystal's structure or ground state is in some doubt; see the notes after the results.", "structure": {"cell": {"a": 6.395, "c": 12.79}, "sites": [["Cd", "2a", 0, 0, 0], ["Zn", "2c", 0, 0.5, 0.25], ["Sn", "2b", 0, 0, 0.5], ["Sn", "2d", 0, 0.5, 0.75], ["Sb", "8g", 0.2356, 0.2612, 0.1295]], "relaxed_in": "r²SCAN+rVV10", "starting_structure": "a calculated one from the Open Quantum Materials Database"}, "values": {"conductivity_W_per_m_K": 7.1, "conductivity_by_axis_W_per_m_K": {"a": 7.2, "b": 7.2, "c": 6.9}, "isotopically_pure_conductivity_W_per_m_K": 7.2, "conductivity_in_100_nm_grains_W_per_m_K": 3.1, "conductivity_by_axis_within_one_100_nm_grain_W_per_m_K": {"a": 3.2, "b": 3.2, "c": 2.8}, "frequency_below_which_heat_is_carried_in_100_nm_grains_cm-1": {"50%": 42, "90%": 96}, "percent_of_heat_by_the_lowest_three_branches_in_100_nm_grains": 48, "lattice_thermal_diffusivity_mm2_per_s": 5.8, "isochoric_heat_capacity_MJ_per_m3_K": 1.22, "heat_carriers": {"median_free_path_nm": 190, "median_speed_km_per_s": 1.8, "median_lifetime_ps": 98, "percent_of_heat_capacity_that_carries_half_the_heat": 0.72}, "frequency_below_which_heat_is_carried_cm-1": {"50%": 26, "90%": 67}, "percent_of_heat_by_frequency_cm-1": {"0 to 10": 3, "10 to 20": 31, "20 to 30": 24, "30 to 40": 16, "40 to 50": 8, "50 to 60": 7, "60 to 70": 3, "70 to 80": 2, "80 to 90": 2, "90 to 100": 1, "over 100": 4}, "percent_of_heat_by_branch": {"1": 26, "2": 27, "3": 21, "4": 3, "5": 3, "6": 4, "7 to 24": 16}, "modes_that_carry_the_most_heat": [{"branch": 3, "at": "q = (1/11, 0, 1/5)", "equivalent_wavevectors": 8, "frequency_cm-1": 26, "speed_km_per_s": 3.5, "lifetime_ps": 140, "percent_of_heat": 4.1}, {"branch": 3, "at": "q = (1/11, 0, 0)", "equivalent_wavevectors": 4, "frequency_cm-1": 16, "speed_km_per_s": 3.4, "lifetime_ps": 270, "percent_of_heat": 4.1}, {"branch": 2, "at": "q = (1/11, 0, 1/5)", "equivalent_wavevectors": 8, "frequency_cm-1": 15, "speed_km_per_s": 2.1, "lifetime_ps": 300, "percent_of_heat": 3.3}, {"branch": 3, "at": "q = (0, 0, 1/5)", "equivalent_wavevectors": 2, "frequency_cm-1": 18, "speed_km_per_s": 3.4, "lifetime_ps": 370, "percent_of_heat": 3.3}, {"branch": 2, "at": "q = (1/11, 0, 0)", "equivalent_wavevectors": 4, "frequency_cm-1": 11, "speed_km_per_s": 2.1, "lifetime_ps": 490, "percent_of_heat": 2.9}, {"branch": 1, "at": "q = (1/11, 0, 0)", "equivalent_wavevectors": 4, "frequency_cm-1": 10, "speed_km_per_s": 2.1, "lifetime_ps": 470, "percent_of_heat": 2.9}, {"branch": 3, "at": "q = (1/11, 1/11, 0)", "equivalent_wavevectors": 4, "frequency_cm-1": 25, "speed_km_per_s": 3.6, "lifetime_ps": 190, "percent_of_heat": 2.8}, {"branch": 1, "at": "q = (1/11, 0, 1/5)", "equivalent_wavevectors": 8, "frequency_cm-1": 11, "speed_km_per_s": 1.5, "lifetime_ps": 390, "percent_of_heat": 2.2}], "heat_capacity_weighted_anharmonic_linewidth_percent_of_frequency": 1.2, "cubic_forces_at_classical_thermal_displacements_percent_of_harmonic": 19, "four_phonon_percent_of_heat_carrying_phonons_scattering": 19, "tunnelling_percent_of_conductivity": 1}, "ground_state": {"method": "r²SCAN+rVV10", "program": "dft", "energy_above_hull_meV_per_atom": 4, "magnetic_order": "none"}, "notes_on_the_results": {"notes": ["In r²SCAN+rVV10 the crystal has no gap, or one of under 0.1 eV. Heat that electrons carry, which is most of a good metal's, is left out, and so is their scattering of phonons. In our test, InAs, InSb and black phosphorus, whose calculated gaps are under 0.1 eV, came within 13% of their measured conductivities. Cu, TiC and θ-TaN came within 15% of the lattice's part in published calculations that have that scattering, but W was 4 times as high. Al was about 2 to 3.5 times as high as published even without it. TiN, HfN, TaC and NbC, which were checked for their high values, were 4 to 9 times as high as published lattice parts.", "The conductivity would be 27% higher without four-phonon scattering, and 1% lower in the relaxation-time approximation.", "Our own correction for the longest sound waves, which phono3py's mesh samples poorly, gives 14% of the conductivity.", "By the fitted force constants, the lowest optical mode at Γ is 39 cm⁻¹, moving the atoms mostly perpendicular to c, with 47% of its kinetic energy on Sb, 23% on Cd, 18% on Sn (12% on Sn2) and 11% on Zn; and the lowest mode of the waves that double the cell, at q = (1/2, 1/2, 0), is 31 cm⁻¹, moving the atoms mostly perpendicular to c, with 48% of its kinetic energy on Sb, 30% on Cd and 20% on Sn (19% on Sn1). Under 40 cm⁻¹ the fit can be off by tens of cm⁻¹, and can hide a weak instability.", "A separate calculation of its harmonic spectrum, by frozen waves, found no imaginary mode at its own wavevectors.", "The remaining notes are on the crystal's structure and ground state.", "In r²SCAN+rVV10, a gap as narrow as this crystal's is often half the real one, or less."]}, "run_times": {"this_property": ["Drawing of randomly displaced supercells: 1 s on 4 vCPUs (Intel Xeon).", "r²SCAN+rVV10 single point, 182 runs: from 13 s (32 atoms, 12 k-points) to 77 s (40 atoms, 32 k-points) on 16 vCPUs (AMD EPYC), summing to 90 min.", "phono3py and FourPhonon, phonon Boltzmann transport with three-phonon scattering and randomly sampled four-phonon processes, after a fit of force constants to given forces (8 atoms, 1,210 three-phonon q-points): 3.0 min on 16 vCPUs (AMD EPYC).", "Together these used 25 vCPU-hours."]}}